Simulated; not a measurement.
{"formula": "MnCo3", "space_group": "Pm-3m", "property": "relaxed structure and formation energy", "method": {"name": "r²SCAN", "program": "dft", "known_error": "On magnetic metals in our tests, it missed measured formation enthalpies by 0.08 eV per atom and volumes by 2% on average. Its competing phases and elements may have used any of our builds. Put on one zero, their energies agreed within 0.13 meV per atom in nine of ten, but about one magnetic run in fifty ended in another state."}, "notes": ["A learned potential took the relaxation's first steps, and DFT finished it. No distortion of lower symmetry was looked for, except any that an order of spins or orbitals brings, so the crystal may be unstable against one.", "The hull is built from a list of measured and predicted phases of these elements, in the same method. Most of those were relaxed by a learned potential and then loosely by DFT, which in a few left the potential's cell as it was.", "In our tests the cohesive energies of 22 transition metals missed by 0.4 eV per atom on average, and a compound carries its elements' errors in proportion.", "The states at the Fermi level are averaged over about 0.1 eV.", "The formation energy is relative to antiferromagnetic δ-Mn (lower in r²SCAN than its usual form) and ferromagnetic fcc Co (lower in r²SCAN than its usual form).", "The relaxed crystal is itself among the listed phases, one from the Materials Project.", "r²SCAN puts the magnetic metals Cr, Fe and Co too low in energy beside many of their compounds, so one that has been made can seem unstable, most of all where that element is among its competing phases. In our tests, the formation energies of CoSb, Co₂P, Zr₂Co, HfCo₂, FeGe, FeSi and Cr₃Si lay about 0.1 to 0.2 eV per atom above measured ones, but those of Pt's alloys with Cr or Fe (CrPt₃, FePt, FePt₃ and Fe₃Pt) lay about as far below.", "r²SCAN can give a metal moments that are too large, or that the real one lacks, and can choose the wrong order."], "values": {"formation_energy_eV_per_atom": 0.028, "energy_above_hull_meV_per_atom": 141, "cohesive_energy_eV_per_atom": 4.32, "band_gap_eV": 0.0, "states_at_fermi_level_per_eV_per_atom": 0.82, "unenhanced_sommerfeld_coefficient_mJ_per_K2_per_mol_of_atoms": 1.93, "density_g_per_cm3": 8.21, "volume_Å3_per_atom": 11.71, "magnetic_order": "ferromagnetic", "kind_of_order_is_decided_in_this_method": true, "net_moment_μB_per_formula_unit": 8.99, "dimensions_of_bonding": 3, "is_polar": false, "nearest_neighbours_Å": {"Mn–Co": 2.55}, "neighbours": {"Mn": "12 Co at 2.55 Å [cuboctahedron]", "Co": "4 Mn at 2.55 Å and 8 Co at 2.55 Å [cuboctahedron]"}, "shortest_distances_of_other_pairs_Å": {"Mn–Mn": 3.61}, "lowest_mixture_of_other_formulas": [{"formula": "MnCo2", "space_group": "Cmmm", "share_of_atoms": 0.75, "formation_energy_eV_per_atom": -0.151, "structure_is_from": "our own calculations"}, {"formula": "Co", "share_of_atoms": 0.25}], "energy_above_that_mixture_meV_per_atom": 141}, "measured": ["Measured on Co0.75Mn0.25 (alloy, Fm-3m): saturation moment per atom 0.5 μB (magnetisation)."], "structure": {"cell": {"a": 3.605}, "sites": [["Mn", "1a", 0, 0, 0], ["Co", "3c", 0, 0.5, 0.5]], "relaxed_in": "r²SCAN", "before_relaxation": {"source": "a calculated one from the Alexandria database", "space_group": "Pm-3m", "cell": {"a": 3.52}, "sites": [["Mn", "1a", 0, 0, 0], ["Co", "3c", 0, 0.5, 0.5]]}}, "notes_on_the_results": {"notes": ["Learned potentials relaxed some other structures of this formula and put them higher, and DFT didn't calculate them, so one may still be lower. The nearest are in space groups P6_3/mmc and P-6m2, and are estimated to lie about 25 and 125 meV per atom higher."]}, "run_times": {"relaxation_and_ground_state": ["The learned potential PET-OMat, first guess at the structure, which DFT may not use (4 atoms): 16 s on 4 vCPUs (Intel Xeon).", "r²SCAN single point, 10 runs (spin-polarised): from 5 s (4 atoms, 11×11×11 k-mesh, light settings) to 60 s (8 atoms, 512 k-points, light settings) on 4 vCPUs (Intel Xeon), summing to 3.2 min.", "r²SCAN single point (16 atoms, 256 k-points, spin-polarised, light settings): 11 s on 16 vCPUs (Intel Xeon).", "r²SCAN relaxation, 2 runs (4 atoms, spin-polarised): 12 s (864 k-points, 6 steps) and 14 s (11×11×11 k-mesh, 7 steps) on 4 vCPUs (Intel Xeon).", "r²SCAN relaxation, 2 runs (4 atoms, 4,394 k-points, spin-polarised, 6 steps): 10 to 14 s each on 16 vCPUs (Intel Xeon).", "r²SCAN relaxation (4 atoms, 864 k-points, spin-polarised, 9 steps): 3.0 min on 4 vCPUs (Intel Xeon).", "r²SCAN single point with band energies (4 atoms, 4,394 k-points, bands at 176 k-points, spin-polarised): 30 s on 4 vCPUs (Intel Xeon).", "Together these used 39 vCPU-minutes."]}}